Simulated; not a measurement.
{"formula": "VPt8", "space_group": "I4/mmm", "property": "vacancy", "of": {"defect": "V vacancy", "charge": 0}, "method": {"name": "r²SCAN supercell, relaxed in a fixed cell", "program": "dft", "known_error": "In 25 pure metals the vacancy's energy was 0.3 eV from the measured one on average and up to 1.1 eV off; no alloy or metallic compound was checked, and of magnetic compounds only two oxides, whose O vacancies were 0.3 and 0.9 eV too high."}, "notes": ["Those differ slightly, which adds to the error of any difference between the runs, and can by itself fail a check.", "The values leave out spin–orbit coupling."], "caution": "The crystal's structure or ground state is in some doubt; see the notes after the results.", "structure": {"cell": {"a": 8.335, "c": 3.881}, "sites": [["V", "2a", 0, 0, 0], ["Pt", "8h", 0.3393, 0.3393, 0], ["Pt", "8i", 0.3283, 0, 0]], "relaxed_in": "r²SCAN", "starting_structure": "a calculated one from the Materials Project"}, "values": {"formation_energy_with_its_atom_put_in_its_element_eV": null, "element_as": null, "change_of_net_moment_muB": null}, "ground_state": {"method": "r²SCAN", "program": "dft", "energy_above_hull_meV_per_atom": 0, "magnetic_order": "ferromagnetic", "kind_of_order_is_decided_in_this_method": false}, "notes_on_the_results": {"notes": ["Its energy isn't settled. It changes the moments of atoms over 5.6 Å away by up to 0.8 μB, so the supercell has left the crystal's magnetic state. In a supercell of 72 atoms that repeats every 11.4 Å, the calculation gave 2.73 eV for the vacancy, against bcc V (space group Im-3m). The cell's net moment changed by −1.03 μB. A lone vacancy's energy in this crystal may be very different, so nothing here counts as a value. A learned potential (PET-OMat) gave DFT its first guess.", "The remaining notes are on the crystal's structure and ground state.", "The magnetic order is undecided, since the lowest states are too close to rank with confidence. DFT often gives a metal weak moments that the real one lacks, so this one's may not be real."]}, "run_times": {"this_property": ["The learned potential PET-OMat, relaxations of a supercell with a vacancy (71 atoms, 1 defect position): 35 s on 16 vCPUs (AMD EPYC).", "r²SCAN relaxation in a fixed cell, 3 runs (16 k-points, spin-polarised, 4 steps): from 26 min (72 atoms) to 53 min (71 atoms) on 16 vCPUs (AMD EPYC), summing to 1.9 h.", "r²SCAN relaxation in a fixed cell (72 atoms, 16 k-points, spin-polarised, 4 steps): 60 min on 32 vCPUs (AMD EPYC).", "r²SCAN single point, 2 runs (spin-polarised): 2.2 min (9 atoms, 1,000 k-points) and 7.0 min (71 atoms, 5×5×5 k-mesh) on 16 vCPUs (AMD EPYC).", "r²SCAN single point (9 atoms, 128 k-points, spin-polarised): 51 s on 4 vCPUs (AMD EPYC).", "r²SCAN single point, with its SCF unconverged (71 atoms, 16 k-points, spin-polarised): 19 min on 16 vCPUs (AMD EPYC).", "r²SCAN single point (71 atoms, 16 k-points, spin-polarised): 39 min on 32 vCPUs (AMD EPYC).", "r²SCAN relaxation in a fixed cell, with its SCF unconverged (72 atoms, 16 k-points, spin-polarised): 21 min on 16 vCPUs (AMD EPYC).", "Together these used 96 vCPU-hours.", "Its runs, timed or not, include those on the perfect crystal, but not any shared ones behind its element's energy."]}}